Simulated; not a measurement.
{"formula": "Sr2Ir3PtAs4", "space_group": "P-4m2", "property": "relaxed structure and formation energy", "method": {"name": "r²SCAN", "program": "our DFT code", "known_error": "On compounds other than oxides and halides in our tests, it missed measured formation enthalpies by 0.06 eV per atom and volumes by 1.6% on average. Its competing phases and elements may have used any of our builds. Put on one zero, their energies agreed within 0.13 meV per atom in nine of ten, but about one magnetic run in fifty ended in another state."}, "notes": ["A learned potential took the relaxation's first steps, and DFT finished it. No distortion of lower symmetry was looked for, except any that an order of spins or orbitals brings, so the crystal may be unstable against one.", "The values with spin–orbit coupling rest on a further run, with no atom moved and the spins started along c. All the others leave it out. In our tests on six compounds, our DFT code and VASP differed by 0.01 eV per atom on average in the coupling's effect on the formation energy.", "The hull is built from a list of measured and predicted phases of these elements, in the same method. Most of those were relaxed by a learned potential and then loosely by DFT, which in a few left the potential's cell as it was.", "In our tests the cohesive energies of 22 transition metals missed by 0.4 eV per atom on average, and a compound carries its elements' errors in proportion.", "The states at the Fermi level are averaged over about 0.1 eV.", "A label such as Ir1 counts that element's sites, in the structure's order.", "The formation energy is relative to fcc Sr (ferromagnetic in r²SCAN, unlike the real metal; the moments lower that metal by about 8 meV per Sr atom), fcc Ir, fcc Pt and black As (not its usual form).", "Our list of phases has no other structure of this formula, so none was compared."], "caution": "Some of these results are doubtful; see the notes after them.", "structure": {"cell": {"a": 4.4, "c": 9.875}, "sites": [["Sr", "2g", 0, 0.5, 0.2572], ["Ir", "1a", 0, 0, 0], ["Ir", "2g", 0, 0.5, 0.6134], ["Pt", "1b", 0.5, 0.5, 0], ["As", "1c", 0.5, 0.5, 0.5], ["As", "1d", 0, 0, 0.5], ["As", "2g", 0, 0.5, 0.8634]], "relaxed_in": "r²SCAN", "before_relaxation": {"source": "a calculated one from the Alexandria database", "space_group": "P-4m2", "cell": {"a": 4.447, "c": 9.896}, "sites": [["Sr", "2g", 0, 0.5, 0.2564], ["Ir", "1a", 0, 0, 0], ["Ir", "2g", 0, 0.5, 0.6159], ["Pt", "1b", 0.5, 0.5, 0], ["As", "1c", 0.5, 0.5, 0.5], ["As", "1d", 0, 0, 0.5], ["As", "2g", 0, 0.5, 0.8664]]}}, "values": {"formation_energy_eV_per_atom": -0.686, "energy_above_hull_meV_per_atom": 110, "cohesive_energy_eV_per_atom": 4.9, "band_gap_eV": 0.0, "states_at_fermi_level_per_eV_per_atom": 0.44, "unenhanced_sommerfeld_coefficient_mJ_per_K2_per_mol_of_atoms": 1.04, "density_g_per_cm3": 10.83, "volume_Å3_per_atom": 19.12, "magnetic_order": "antiferromagnetic", "kind_of_order_is_decided_in_this_method": false, "net_moment_μB_per_formula_unit": 0.0, "formation_energy_with_spin_orbit_eV_per_atom": -0.675, "band_gap_with_spin_orbit_eV": 0.0, "states_at_fermi_level_with_spin_orbit_per_eV_per_atom": 0.5, "dimensions_of_bonding": 3, "is_polar": false, "nearest_neighbours_Å": {"Ir–As": 2.47, "Pt–As": 2.58, "Sr–As": 3.25}, "neighbours": {"Sr": "8 As (4 at 3.25 and 4 at 3.33 Å) [1 more As at 3.89 Å]", "Ir1": "4 As at 2.58 Å and 4 Pt at 3.11 Å [IrAs₄ tetrahedron, angles 106 to 117°]", "Ir2": "5 As at 2.47 Å [distorted IrAs₅ square pyramid]", "Pt": "4 As at 2.58 Å and 4 Ir at 3.11 Å [PtAs₄ tetrahedron, angles 106 to 117°]", "As1 and As2": "4 Ir at 2.47 Å and 4 Sr at 3.25 Å", "As3": "3 Ir (1 at 2.47 and 2 at 2.58 Å), 2 Pt at 2.58 Å and 4 Sr at 3.33 Å"}, "shortest_distances_of_other_pairs_Å": {"Sr–Ir": 3.36, "Sr–Pt": 3.36, "Ir–Ir": 3.83}, "lowest_mixture_of_other_formulas": [{"formula": "SrIr2As2", "space_group": "P3_221", "share_of_atoms": 0.5, "formation_energy_eV_per_atom": -0.725, "structure_is_by_analogy": true}, {"formula": "SrPtAs", "space_group": "I4_1md", "share_of_atoms": 0.3, "formation_energy_eV_per_atom": -1.164, "structure_is_from": "Alexandria"}, {"formula": "IrAs2", "space_group": "P2_1/c", "share_of_atoms": 0.15, "formation_energy_eV_per_atom": -0.555, "structure_is_from": "the Materials Project"}, {"formula": "Ir", "share_of_atoms": 0.05}], "energy_above_that_mixture_meV_per_atom": 110}, "notes_on_the_results": {"notes": ["Through its 8 As, Sr shares faces with 4 Sr and 5 Ir, edges with 4 Sr, 2 Ir and 2 Pt, and corners with 4 Sr, 8 Ir and 4 Pt. Through its 4 As, Ir1 shares edges with 4 Sr and 4 Pt, and corners with 8 Sr and 8 Ir (Ir–As–Ir 117 to 122°). Through its 5 As, Ir2 shares faces with 5 Sr, edges with 4 Ir, and corners with 4 Sr, 6 Ir (Ir–As–Ir 122 to 126°) and 2 Pt. Through its 4 As, Pt shares edges with 4 Sr and 4 Ir, and corners with 8 Sr, 4 Ir and 4 Pt (Pt–As–Pt 117°).", "The magnetic order is undecided, since the lowest states are too close to rank with confidence. DFT often gives a metal weak moments that the real one lacks, so this one's may not be real.", "The moments vanish in a run with spin–orbit coupling, so the magnetic order that is given may exist only without it."]}, "run_times": {"relaxation_and_ground_state": ["The learned potential PET-MAD, first guess at the structure, which DFT may not use (10 atoms): 14 s on 4 vCPUs (AMD EPYC).", "Our DFT code, r²SCAN single point, 6 runs (10 atoms): from 9 s (64 k-points, spin-polarised) to 18 s (256 k-points, spin-polarised, light settings) on 4 vCPUs, summing to 84 s.", "Our DFT code, r²SCAN single point, 8 runs (spin-polarised): from 14 s (20 atoms, 96 k-points, light settings) to 99 s (20 atoms, 128 k-points, light settings) on 16 vCPUs, summing to 4.6 min.", "Our DFT code, r²SCAN relaxation, 2 runs (10 atoms, spin-polarised): 16 s (196 k-points, 5 steps) and 22 s (512 k-points, 4 steps) on 16 vCPUs (AMD EPYC).", "Our DFT code, r²SCAN single point (20 atoms, 96 k-points, spin-polarised, light settings): 84 s on 16 vCPUs (Intel Xeon).", "Our DFT code, r²SCAN single point with band energies (20 atoms, 256 k-points, bands at 72 k-points, spin-polarised): 48 s on 16 vCPUs (AMD EPYC).", "Our DFT code, r²SCAN single point with density of states (20 atoms, 75 k-points, 600-point k-mesh for the density of states, spin-polarised): 37 s on 16 vCPUs (AMD EPYC).", "Our DFT code, r²SCAN+SOC single point with density of states, 2 runs (20 atoms, 75 k-points, 600-point k-mesh for the density of states): 1.8 min each on 16 vCPUs (AMD EPYC).", "Our DFT code, r²SCAN+SOC single point with density of states (20 atoms, 75 k-points, 600-point k-mesh for the density of states): 16 min on 32 vCPUs (Intel Xeon).", "Together these used 12 vCPU-hours."]}}